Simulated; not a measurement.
{"formula": "Ca2Pt3In5", "space_group": "Cmc2_1", "property": "orbital make-up of the electronic states", "method": {"name": "r²SCAN, with Löwdin's projections of the states", "program": "our DFT code", "known_error": "In our tests on 61 crystals, our DFT code and VASP agreed within 0.05 eV on a centre and 1 point on a share nine times in ten, but another choice of orbitals often changes a share by 10 to 60% of itself, and typically moves a centre by 0.1 eV, or by 0.3 for an early metal's d and 0.7 for a metal's p."}, "notes": ["Our DFT code projects the states on free atoms' orbitals, made orthogonal by Löwdin's method, and our own script averages over energy, so counts and shares are approximate.", "A shell's centre is the mean energy of the middle 80% of its filled states, over all its element's atoms, and its marks are the means around their 10% and 90% points. Its count includes its share of the bonds, so a formally empty shell has one too.", "Energies are from the Fermi level, and states are counted down to −12 eV, or −17 for In 5s and In 5p. A shell may have gaps between its marks, so its centre is a mean and needn't be a level. Weight in a distant band can pull a mark far out, and the centre too.", "Densities of states are of both spins, and are converged to about 5%, except beside narrow peaks and in dips. Those at the Fermi level are averaged over about 0.1 eV, so beside a steep edge they take in its tail.", "The rest of the states lies in shells that aren't named, such as most elements' outer s, or in no orbital, as between the atoms. Most metals' empty p shells aren't projected on, so their neighbours' counts and shares take in part of that weight.", "The empty d shell of Ca is projected on for the shares, and not for the counts.", "The d shell of Ca is wide enough to take in part of the neighbours' states, so its weight at the Fermi level can be too high.", "These states are calculated without spin–orbit coupling, which would split In 5p and Pt 5d."], "structure": {"cell": {"a": 4.508, "b": 26.514, "c": 7.331}, "sites": [["Ca", "4a", 0, 0.023, 0], ["Ca", "4a", 0, 0.3246, 0.0818], ["Pt", "4a", 0, 0.1094, 0.7586], ["Pt", "4a", 0, 0.272, 0.5901], ["Pt", "4a", 0, 0.4531, 0.7861], ["In", "4a", 0, 0.0987, 0.3765], ["In", "4a", 0, 0.2067, 0.8828], ["In", "4a", 0, 0.2085, 0.2917], ["In", "4a", 0, 0.3757, 0.5231], ["In", "4a", 0, 0.4482, 0.1705]], "relaxed_in": "r²SCAN", "starting_structure": "a calculated one from the Alexandria database"}, "values": {"filled_shells": {"Pt 5d": {"electrons_per_atom": 9.1, "centre_eV": -3.28, "lower_mark_eV": -4.5, "upper_mark_eV": -2.1}, "In 5s": {"electrons_per_atom": 1.2, "centre_eV": -5.75, "lower_mark_eV": -8.4, "upper_mark_eV": -1.5}, "In 5p": {"electrons_per_atom": 2.2, "centre_eV": -3.15, "lower_mark_eV": -6.9, "upper_mark_eV": -0.4}}, "states_at_the_fermi_level_per_eV_per_atom": 0.46, "mean_states_per_eV_per_atom_in_ranges_from_the_fermi_level": {"−1.5 to 0 eV": 0.41, "−0.3 to 0 eV": 0.45, "0 to 0.3 eV": 0.47, "0 to 1.5 eV": 0.37}, "shares_at_the_fermi_level_percent": {"In 5p": 52, "Pt 5d": 17, "Ca 3d": 15, "In 5s": 8, "the rest": 8}, "states_at_the_fermi_level_per_eV_per_atom_of_its_element": {"Ca 3d": 0.36, "Pt 5d": 0.26, "In 5s": 0.075, "In 5p": 0.48}}, "ground_state": {"method": "r²SCAN", "program": "our DFT code", "energy_above_hull_meV_per_atom": 21, "magnetic_order": "none"}, "notes_on_the_results": {"notes": ["Within 1.5 eV of the Fermi level the density of states, per eV and atom and averaged over about 0.1 eV, is highest (0.48) at +0.10 eV. Within 1.5 eV of the Fermi level it is lowest (0.23) at the upper end of that range."]}, "run_times": {"this_property": ["Our DFT code, r²SCAN single point with density of states, 2 runs (20 atoms, 320 k-points, 2,025-point k-mesh for the density of states): 5.1 to 5.6 min each on 16 vCPUs (AMD EPYC).", "Of these, the runs added for the analysis of the shells (methods run: r²SCAN) used 81 vCPU-minutes.", "Of these, the runs added for the analysis of the Fermi level (methods run: r²SCAN) used 89 vCPU-minutes.", "A calculation may also rest on runs that weren't added for it."]}}